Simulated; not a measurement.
{"formula": "Ca2Cu4Si3P", "space_group": "P4mm", "property": "orbital make-up of the electronic states", "method": {"name": "r²SCAN, with Löwdin's projections of the states", "program": "our DFT code", "known_error": "In our tests on 61 crystals, our DFT code and VASP agreed within 0.05 eV on a centre and 1 point on a share nine times in ten, but another choice of orbitals often changes a share by 10 to 60% of itself, and typically moves a centre by 0.1 eV, or by 0.3 for an early metal's d and 0.7 for a metal's p."}, "notes": ["Our DFT code projects the states on free atoms' orbitals, made orthogonal by Löwdin's method, and our own script averages over energy, so counts and shares are approximate.", "A shell's centre is the mean energy of the middle 80% of its filled states, over all its element's atoms, and its marks are the means around their 10% and 90% points. Its count includes its share of the bonds, so a formally empty shell has one too.", "Energies are from the Fermi level, and states are counted down to −12 eV, or −17 for Si 3p and P 3p. A shell may have gaps between its marks, so its centre is a mean and needn't be a level. Weight in a distant band can pull a mark far out, and the centre too.", "Densities of states are of both spins, and are converged to about 5%, except beside narrow peaks and in dips. Those at the Fermi level are averaged over about 0.1 eV, so beside a steep edge they take in its tail.", "The rest of the states lies in shells that aren't named, such as most elements' outer s, or in no orbital, as between the atoms. Most metals' empty p shells aren't projected on, so their neighbours' counts and shares take in part of that weight.", "The empty d shell of Ca is projected on for the shares, and not for the counts.", "The d shell of Ca is wide enough to take in part of the neighbours' states, so its weight at the Fermi level can be too high."], "values": {"filled_shells": {"Cu 3d": {"electrons_per_atom": 9.7, "centre_eV": -3.62, "lower_mark_eV": -4.7, "upper_mark_eV": -2.3}, "Si 3p": {"electrons_per_atom": 3.5, "centre_eV": -3.28, "lower_mark_eV": -6.6, "upper_mark_eV": -0.7}, "P 3p": {"electrons_per_atom": 4.3, "centre_eV": -4.17, "lower_mark_eV": -6.9, "upper_mark_eV": -1.2}}, "states_at_the_fermi_level_per_eV_per_atom": 0.26, "mean_states_per_eV_per_atom_in_ranges_from_the_fermi_level": {"−1.5 to 0 eV": 0.39, "−0.3 to 0 eV": 0.26, "0 to 0.3 eV": 0.24, "0 to 1.5 eV": 0.18}, "shares_at_the_fermi_level_percent": {"Si 3p": 44, "Cu 3d": 18, "Ca 3d": 16, "P 3p": 9, "the rest": 14}, "states_at_the_fermi_level_per_eV_per_atom_of_its_element": {"Ca 3d": 0.21, "Cu 3d": 0.12, "Si 3p": 0.38, "P 3p": 0.22}}, "structure": {"cell": {"a": 3.997, "c": 9.91}, "sites": [["Ca", "1a", 0, 0, 0], ["Ca", "1b", 0.5, 0.5, 0.4972], ["Cu", "2c", 0.5, 0, 0.2457], ["Cu", "2c", 0.5, 0, 0.7492], ["Si", "1a", 0, 0, 0.3782], ["Si", "1a", 0, 0, 0.6166], ["Si", "1b", 0.5, 0.5, 0.8776], ["P", "1b", 0.5, 0.5, 0.1102]], "relaxed_in": "r²SCAN", "starting_structure": "a calculated one, made by putting other elements into a structure from the Materials Project or the Crystallography Open Database and relaxing it with the learned potential PET-OMat"}, "ground_state": {"method": "r²SCAN", "program": "our DFT code", "energy_above_hull_meV_per_atom": 15, "magnetic_order": "none"}, "notes_on_the_results": {"notes": ["Within 1.5 eV of the Fermi level the density of states, per eV and atom and averaged over about 0.1 eV, is highest (0.62) at the lower end of that range. Within 1.5 eV of the Fermi level it is lowest (0.10) at +1.15 eV."]}, "run_times": {"this_property": ["Our DFT code, r²SCAN single point with density of states, 2 runs (10 atoms, 324 k-points, 2,023-point k-mesh for the density of states): 14 to 28 s each on 16 vCPUs (AMD EPYC).", "Of these, the runs added for the analysis of the shells (methods run: r²SCAN) used 3.7 vCPU-minutes.", "Of these, the runs added for the analysis of the Fermi level (methods run: r²SCAN) used 7.5 vCPU-minutes.", "A calculation may also rest on runs that weren't added for it."]}}